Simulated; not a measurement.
{"formula": "ScZn2Ga", "space_group": "Cmcm", "property": "orbital make-up of the electronic states", "method": {"name": "r²SCAN, with Löwdin's projections of the states", "program": "our DFT code", "known_error": "In our tests on 61 crystals, our DFT code and VASP agreed within 0.05 eV on a centre and 1 point on a share nine times in ten, but another choice of orbitals often changes a share by 10 to 60% of itself, and typically moves a centre by 0.1 eV, or by 0.3 for an early metal's d and 0.7 for a metal's p."}, "notes": ["Our DFT code projects the states on free atoms' orbitals, made orthogonal by Löwdin's method, and our own script averages over energy, so counts and shares are approximate.", "A shell's centre is the mean energy of the middle 80% of its filled states, over all its element's atoms, and its marks are the means around their 10% and 90% points. Its count includes its share of the bonds, so a formally empty shell has one too.", "In our tests against measurement (in arXiv:1505.05245 and arXiv:2007.11150), r²SCAN put the d states of Zn and Cd 1.6 to 3.2 eV too high.", "Energies are from the Fermi level, and states are counted down to −17 eV. A shell may have gaps between its marks, so its centre is a mean and needn't be a level. Weight in a distant band can pull a mark far out, and the centre too.", "Densities of states are of both spins, and are converged to about 5%, except beside narrow peaks and in dips. Those at the Fermi level are averaged over about 0.1 eV, so beside a steep edge they take in its tail.", "The rest of the states lies in shells that aren't named, such as most elements' outer s, or in no orbital, as between the atoms. Most metals' empty p shells aren't projected on, so their neighbours' counts and shares take in part of that weight.", "The d shell of Sc is wide enough to take in part of the neighbours' states, so its weight in the filled states and at the Fermi level can be too high."], "structure": {"cell": {"a": 3.991, "b": 15.522, "c": 8.739}, "sites": [["Sc", "4a", 0, 0, 0], ["Sc", "4c", 0, 0.1903, 0.25], ["Zn", "4c", 0, 0.3868, 0.25], ["Zn", "4c", 0, 0.5409, 0.25], ["Zn", "8f", 0, 0.1985, 0.6035], ["Ga", "8f", 0, 0.3619, 0.5303]], "relaxed_in": "r²SCAN", "starting_structure": "a calculated one from the Alexandria database"}, "values": {"filled_shells": {"Sc 3d": {"electrons_per_atom": 2.0, "centre_eV": -1.7, "lower_mark_eV": -5.8, "upper_mark_eV": -0.2}, "Zn 3d": {"electrons_per_atom": 9.9, "centre_eV": -7.59, "lower_mark_eV": -8.1, "upper_mark_eV": -7.1}, "Ga 4s": {"electrons_per_atom": 1.4, "centre_eV": -7.02, "lower_mark_eV": -9.5, "upper_mark_eV": -2.9}, "Ga 4p": {"electrons_per_atom": 3.3, "centre_eV": -2.96, "lower_mark_eV": -7.0, "upper_mark_eV": -0.7}}, "states_at_the_fermi_level_per_eV_per_atom": 0.45, "mean_states_per_eV_per_atom_in_ranges_from_the_fermi_level": {"−1.5 to 0 eV": 0.47, "−0.3 to 0 eV": 0.41, "0 to 0.3 eV": 0.39, "0 to 1.5 eV": 0.4}, "shares_at_the_fermi_level_percent": {"Sc 3d": 58, "Ga 4p": 15, "Zn 3d": 1, "Ga 4s": 1, "the rest": 25}, "states_at_the_fermi_level_per_eV_per_atom_of_its_element": {"Sc 3d": 1.05, "Zn 3d": 0.012, "Ga 4s": 0.014, "Ga 4p": 0.27}}, "ground_state": {"method": "r²SCAN", "program": "our DFT code", "energy_above_hull_meV_per_atom": 64, "magnetic_order": "none"}, "notes_on_the_results": {"notes": ["Within 1.5 eV of the Fermi level the density of states, per eV and atom and averaged over about 0.1 eV, is highest (0.63) at the upper end of that range. Within 1.5 eV of the Fermi level it is lowest (0.21) at +0.55 eV."]}, "run_times": {"this_property": ["Our DFT code, r²SCAN single point with density of states (16 atoms, 324 k-points, 2,312-point k-mesh for the density of states): 1.8 min on 16 vCPUs (Intel Xeon)."]}}